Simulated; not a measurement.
{"formula": "SrCu4Sn2", "space_group": "I4/mcm", "property": "orbital make-up of the electronic states", "method": {"name": "r²SCAN, with Löwdin's projections of the states", "program": "our DFT code", "known_error": "In our tests on 61 crystals, our DFT code and VASP agreed within 0.05 eV on a centre and 1 point on a share nine times in ten, but another choice of orbitals often changes a share by 10 to 60% of itself, and typically moves a centre by 0.1 eV, or by 0.3 for an early metal's d and 0.7 for a metal's p."}, "notes": ["Our DFT code projects the states on free atoms' orbitals, made orthogonal by Löwdin's method, and our own script averages over energy, so counts and shares are approximate.", "A shell's centre is the mean energy of the middle 80% of its filled states, over all its element's atoms, and its marks are the means around their 10% and 90% points. Its count includes its share of the bonds, so a formally empty shell has one too.", "Energies are from the Fermi level, and states are counted down to −12 eV, or −17 for Sn 5s and Sn 5p. A shell may have gaps between its marks, so its centre is a mean and needn't be a level. Weight in a distant band can pull a mark far out, and the centre too.", "Densities of states are of both spins, and are converged to about 5%, except beside narrow peaks and in dips. Those at the Fermi level are averaged over about 0.1 eV, so beside a steep edge they take in its tail.", "The rest of the states lies in shells that aren't named, such as most elements' outer s, or in no orbital, as between the atoms. Most metals' empty p shells aren't projected on, so their neighbours' counts and shares take in part of that weight.", "The empty d shell of Sr is projected on for the shares, and not for the counts.", "The d shell of Sr is wide enough to take in part of the neighbours' states, so its weight at the Fermi level can be too high.", "These states are calculated without spin–orbit coupling, which would split Sn 5p."], "values": {"filled_shells": {"Cu 3d": {"electrons_per_atom": 9.8, "centre_eV": -3.24, "lower_mark_eV": -4.2, "upper_mark_eV": -2.3}, "Sn 5s": {"electrons_per_atom": 1.6, "centre_eV": -7.91, "lower_mark_eV": -9.7, "upper_mark_eV": -2.7}, "Sn 5p": {"electrons_per_atom": 3.6, "centre_eV": -3.06, "lower_mark_eV": -5.8, "upper_mark_eV": -0.6}}, "states_at_the_fermi_level_per_eV_per_atom": 0.29, "mean_states_per_eV_per_atom_in_ranges_from_the_fermi_level": {"−1.5 to 0 eV": 0.41, "−0.3 to 0 eV": 0.31, "0 to 0.3 eV": 0.24, "0 to 1.5 eV": 0.22}, "shares_at_the_fermi_level_percent": {"Sn 5p": 47, "Cu 3d": 20, "Sr 4d": 15, "Sn 5s": 4, "the rest": 13}, "states_at_the_fermi_level_per_eV_per_atom_of_its_element": {"Sr 4d": 0.32, "Cu 3d": 0.1, "Sn 5s": 0.038, "Sn 5p": 0.48}}, "structure": {"cell": {"a": 8.182, "c": 7.737}, "sites": [["Sr", "4a", 0, 0, 0.25], ["Cu", "16l", 0.1334, 0.6334, 0.1605], ["Sn", "8h", 0.3372, 0.8372, 0]], "relaxed_in": "r²SCAN", "starting_structure": "a calculated one from the Materials Project"}, "ground_state": {"method": "r²SCAN", "program": "our DFT code", "energy_above_hull_meV_per_atom": 34, "magnetic_order": "none"}, "notes_on_the_results": {"notes": ["Within 1.5 eV of the Fermi level the density of states, per eV and atom and averaged over about 0.1 eV, is highest (0.52) at −1.20 eV. Within 1.5 eV of the Fermi level it is lowest (0.17) at +0.80 eV."]}, "run_times": {"this_property": ["Our DFT code, r²SCAN single point with density of states, 2 runs (14 atoms, 7×7×7 k-mesh, 12×12×12 k-mesh for the density of states): 32 to 39 s each on 16 vCPUs (AMD EPYC).", "Of these, the runs added for the analysis of the shells (methods run: r²SCAN) used 10 vCPU-minutes.", "Of these, the runs added for the analysis of the Fermi level (methods run: r²SCAN) used 8.5 vCPU-minutes.", "A calculation may also rest on runs that weren't added for it."]}}